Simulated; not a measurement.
{"formula": "Na2Li3TlBr6", "space_group": "C2/m", "property": "relaxed structure and formation energy", "method": {"name": "r²SCAN+rVV10", "program": "our DFT code"}, "notes": ["A learned potential took the relaxation's first steps, and DFT finished it. No distortion of lower symmetry was looked for, except any that an order of spins or orbitals brings, so the crystal may be unstable against one.", "The values with spin–orbit coupling rest on a further run, with no atom moved. All the others leave it out. In our tests on six compounds, our DFT code and VASP differed by 0.01 eV per atom on average in the coupling's effect on the formation energy.", "The hull is built from a list of measured and predicted phases of these elements, in the same method. Most of those were relaxed by a learned potential and then loosely by DFT, which in a few left the potential's cell as it was.", "Without spin–orbit coupling, which lowers free atoms of Tl, Pb, Bi and Po, the cohesive energy is too high.", "A label such as Li1 counts that element's sites, in the structure's order.", "The formation energy is relative to bcc Na, bcc Li, hcp Tl and solid Br₂.", "Our list of phases has no other structure of this formula, so none was compared.", "Without spin–orbit coupling, the gap in r²SCAN+rVV10 of a halide of Tl or Pb is typically about 10% too narrow.", "With spin–orbit coupling a gap in r²SCAN+rVV10 is usually too narrow, so it needn't be nearer the real one than the gap without."], "structure": {"cell": {"a": 18.086, "b": 4.047, "c": 8.422, "beta": 105.13}, "sites": [["Na", "4i", 0.333, 0, 0.1667], ["Li", "2a", 0, 0, 0], ["Li", "4i", 0.3318, 0, 0.6805], ["Tl", "2c", 0, 0, 0.5], ["Br", "4i", 0.1639, 0, 0.0886], ["Br", "4i", 0.18, 0, 0.5806], ["Br", "4i", 0.4927, 0, 0.7856]], "relaxed_in": "r²SCAN+rVV10", "before_relaxation": {"source": "a calculated one from the Alexandria database", "space_group": "C2/m", "cell": {"a": 18.34, "b": 4.144, "c": 8.54, "beta": 104.95}, "sites": [["Na", "4i", 0.3323, 0, 0.1672], ["Li", "2a", 0, 0, 0], ["Li", "4i", 0.3311, 0, 0.6848], ["Tl", "2c", 0, 0, 0.5], ["Br", "4i", 0.1633, 0, 0.0885], ["Br", "4i", 0.1807, 0, 0.583], ["Br", "4i", 0.4915, 0, 0.7848]]}}, "values": {"formation_energy_eV_per_atom": -1.582, "energy_above_hull_meV_per_atom": 45, "cohesive_energy_eV_per_atom": 3.11, "band_gap_eV": 3.2, "gap_is_direct": false, "least_direct_gap_eV": 3.96, "density_g_per_cm3": 4.19, "volume_Å3_per_atom": 24.79, "magnetic_order": "none", "formation_energy_with_spin_orbit_eV_per_atom": -1.567, "band_gap_with_spin_orbit_eV": 2.99, "least_direct_gap_with_spin_orbit_eV": 3.72, "dimensions_of_bonding": 3, "is_polar": false, "nearest_neighbours_Å": {"Li–Br": 2.65, "Na–Br": 2.95, "Tl–Br": 3.15}, "neighbours": {"Na": "6 Br at 2.95 to 3.07 Å [NaBr₆ octahedron, angles 83 to 100°]", "Li1": "6 Br (4 at 2.69 and 2 at 2.86 Å) [LiBr₆ octahedron, angles 83 to 97°]", "Li2": "6 Br at 2.65 to 2.96 Å [LiBr₆ octahedron, uneven bonds, angles 84 to 96°]", "Tl": "6 Br (2 at 3.15 and 4 at 3.17 Å) [TlBr₆ octahedron, angles 79 to 101°]", "Br1": "3 Li (2 at 2.79 and 1 at 2.86 Å) and 3 Na (1 at 2.95 and 2 at 2.96 Å)", "Br2": "3 Li (1 at 2.65 and 2 at 2.96 Å), 2 Na at 2.99 Å and 1 Tl at 3.15 Å", "Br3": "3 Li (2 at 2.69 and 1 at 2.81 Å), 1 Na at 3.07 Å and 2 Tl at 3.17 Å"}, "lowest_mixture_of_other_formulas": [{"formula": "LiBr", "space_group": "Fm-3m", "share_of_atoms": 0.5, "formation_energy_eV_per_atom": -1.736, "structure_is_from": "the Materials Project"}, {"formula": "NaBr", "space_group": "Fm-3m", "share_of_atoms": 0.333, "formation_energy_eV_per_atom": -1.8, "structure_is_from": "the Materials Project"}, {"formula": "TlBr", "space_group": "Pm-3m", "share_of_atoms": 0.167, "formation_energy_eV_per_atom": -0.954, "structure_is_from": "the Materials Project"}], "energy_above_that_mixture_meV_per_atom": 45}, "notes_on_the_results": {"notes": ["Through its 6 Br, Na shares edges with 4 Na, 6 Li and 2 Tl, and corners with 6 Li. Through its 6 Br, Li1 shares edges with 4 Na, 6 Li and 2 Tl, and corners with 2 Na and 4 Tl. Through its 6 Br, Li2 shares edges with 4 Na, 6 Li and 2 Tl, and corners with 5 Na and 1 Tl. Through its 6 Br, Tl shares edges with 4 Na, 6 Li and 2 Tl, and corners with 6 Li.", "No moments survive from a start with parallel spins.", "The band gap is indirect, from a point near k = (0.92, 0.13, −0.5) to the zone-boundary point k = (0.5, 0.5, 0). The least direct gap lies at the zone-boundary point k = (0.5, 0.5, 0). Here k is in the reciprocal axes of the conventional cell."], "on_the_method": {"known_error": "On compounds with a large volume per atom in our tests, it missed measured formation enthalpies by 0.06 eV per atom and volumes by 1.7% on average. Its competing phases and elements may have used any of our builds. Put on one zero, their energies agreed within 0.13 meV per atom in nine of ten, but about one magnetic run in fifty ended in another state."}}, "run_times": {"relaxation_and_ground_state": ["The learned potential PET-MAD, first guess at the structure, which DFT may not use (12 atoms): 16 s on 4 vCPUs (AMD EPYC).", "Our DFT code, r²SCAN+rVV10 single point, 2 runs (12 atoms): 6 s (24 k-points) and 19 s (36 k-points, spin-polarised) on 4 vCPUs (Intel Xeon).", "Our DFT code, r²SCAN+rVV10 relaxation, 2 runs (12 atoms): 9 s (135 k-points, 2 steps) and 18 s (36 k-points, 6 steps) on 16 vCPUs (Intel Xeon).", "Our DFT code, r²SCAN+rVV10 single point with band energies, 3 runs (12 atoms, 36 k-points): from 3 s (bands at 30 k-points) to 9 s (bands at 87 k-points) on 16 vCPUs (Intel Xeon), summing to 19 s.", "Our DFT code, r²SCAN+rVV10+SOC single point with band energies, 2 runs (12 atoms, 24 k-points): 11 s (with a search for the band edges over many further k-points) and 15 s (bands at 13 k-points) on 16 vCPUs (Intel Xeon).", "Together these used 22 vCPU-minutes."]}}